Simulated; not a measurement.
{"formula": "TlAgAcBr5", "space_group": "C2/c", "property": "Bader charges", "method": {"name": "r²SCAN+rVV10, with Bader's analysis of the density", "program": "our DFT code", "known_error": "In our tests on over 100 crystals, our DFT code's and VASP's mean charges of an element differed by 0.01 e in the median, and by about 0.3 e at most, in perchlorates, where our DFT code's match a calculation with all the electrons."}, "notes": ["Sites are numbered by element in the order of the structure's list, and are given only where an element's atoms differ by 0.05 e or more.", "A Bader charge is not an oxidation state: in a salt it's usually smaller, and in an alloy it also counts how the atoms share the space.", "Our own script averages the atoms' charges, and gives any maximum of the density on a bond between two like atoms of a non-metal or metalloid to those atoms.", "The values leave out spin–orbit coupling.", "The remaining notes are on the crystal's structure and ground state.", "r²SCAN+rVV10 puts Cu's and Ag's filled d levels too high, so such a compound's gap is typically 1 to 2 eV too narrow, and can close.", "With spin–orbit coupling a gap in r²SCAN+rVV10 is usually too narrow, so it needn't be nearer the real one than the gap without."], "caution": "The crystal's structure or ground state is in some doubt; see the notes after the results.", "structure": {"cell": {"a": 9.043, "b": 12.493, "c": 10.415, "beta": 104.52}, "sites": [["Tl", "4e", 0, 0.3951, 0.25], ["Ag", "4e", 0, 0.6589, 0.25], ["Ac", "4a", 0, 0, 0], ["Br", "4e", 0, 0.1241, 0.25], ["Br", "8f", 0.156, 0.1935, 0.6424], ["Br", "8f", 0.1767, 0.4157, 0.9782]], "relaxed_in": "r²SCAN+rVV10", "starting_structure": "a calculated one from the Alexandria database"}, "values": {"mean_charges_e": {"Tl": 0.71, "Ag": 0.5, "Ac": 2.17, "Br": -0.68}, "charges_of_unlike_sites_e": {"Br1": -0.73, "Br2": -0.67, "Br3": -0.65}, "mean_basin_volumes_Å3": {"Tl": 32.8, "Ag": 23.9, "Ac": 25.6, "Br": 40.4}}, "ground_state": {"method": "r²SCAN+rVV10", "program": "our DFT code", "energy_above_hull_meV_per_atom": 120, "magnetic_order": "none"}, "notes_on_the_results": {"notes": ["The remaining notes are on the crystal's structure and ground state.", "The crystal's relaxation moved far from the starting structure."]}, "run_times": {"this_property": ["Our DFT code, r²SCAN+rVV10 single point with Bader charges (16 atoms, 81 k-points): 15 s on 16 vCPUs (AMD EPYC)."]}}